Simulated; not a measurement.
{"formula": "SrHfPt", "space_group": "P4/nmm", "property": "optical response and colour of a metal", "method": {"name": "r²SCAN", "program": "dft", "known_error": "In our tests on 21 metals, its reflectance near 633 nm missed the measured one by 4 percentage points in the median, but by 19 to 28 in copper, TiN and AuAl₂, and in an earlier test by 38 in VN."}, "notes": ["The spectrum is that of independent particles, without local fields or spin–orbit coupling. The free electrons' damping isn't calculated, but taken as 0.1 eV. The transitions between bands are smeared by 0.1 eV, and their lifetimes, which would smooth peaks and dips, are left out.", "A reflectance is a flat surface's at normal incidence, and the colour is that of its mirror reflection in daylight. They and ε are means over polarisations. The film is free-standing and has that mean ε, and the sunlight is AM1.5G. The sphere is far smaller than the wavelength, and a value for a range is a mean over photon energy. The dip is the lowest clear local minimum from 390 to 750 nm, and its place is only rough.", "The lowest plasmon is taken as the first energy at which ε₁ rises through zero with an ε₂ under 2, or under 5 if that zero is sharp. The strongest peak of energy loss can lie far higher. Over 8 eV ε₁ often grazes zero, so the plasmon can be many eV wide, and another zero could have counted. Its energy hasn't been tested against measurement."], "structure": {"origin_choice": 2, "cell": {"a": 4.691, "c": 7.403}, "sites": [["Sr", "2c", 0.25, 0.25, 0.365], ["Hf", "2a", 0.75, 0.25, 0], ["Pt", "2c", 0.25, 0.25, 0.825]], "relaxed_in": "r²SCAN", "starting_structure": "a calculated one from the Alexandria database"}, "values": {"unscreened_plasma_energy_of_free_electrons_eV": 3.42, "least_unscreened_plasma_energy_over_polarisations_eV": 1.53, "polarisation_of_plasmon_and_onset": "across c", "lowest_plasmon_eV": 12.07, "interband_onset_eV": null, "reflectance_percent": {"450 nm": 30, "550 nm": 48, "633 nm": 50, "650 nm": 49}, "permittivity_at_633_nm": {"ε1": 3.9, "ε2": 19}, "dip_in_reflectance": {"wavelength_nm": 430, "reflectance_percent": 26}, "interband_ε2": {"0.5 eV": 27, "0.75 eV": 13, "1 eV": 11, "1.25 eV": 8.0, "1.5 eV": 8.8, "2 eV": 18, "3 eV": 5.8, "5 eV": 7.6}, "colour_CIELAB": {"L*": 75, "a*": -5, "b*": 19, "C*": 20}, "sunlight_absorbed_by_an_opaque_piece_percent": 55, "daylight_through_a_10_nm_film_percent": 33, "width_of_hyperbolic_range_eV": 0.0, "absorption_of_a_small_sphere_in_water_um2_per_um3": {"400 to 700 nm": 22, "700 to 1350 nm": 8.0}, "mean_interband_ε2_from_800_to_2500_nm": 12}, "ground_state": {"method": "r²SCAN", "program": "dft", "energy_above_hull_meV_per_atom": 24, "magnetic_order": "none"}, "notes_on_the_results": {"notes": ["The free electrons' plasma energy is 3.42 eV (4.0 across c and 1.5 along c). The plasmon is given for light polarised across c, where the crystal conducts best. That polarisation's ε₁ first rises through zero at 1.32 eV, but with an ε₂ of 8.4 that is too damped to count as a plasmon. The lowest zero that is sharp, or has little loss, is the plasmon at 12.07 eV.", "Up to 8 eV, the mean ε₂ of the transitions between bands has 5 peaks, of which the lowest in energy and the most prominent are 18 at 1.9 eV, 9.3 at 3.5 eV, 9.1 at 4.4 eV and 8.3 at 5.8 eV. For light polarised across c, the ε₂ of the transitions between bands is already over 1 at 0.3 eV, the lowest energy that is looked at, so no onset is given. A clear window, in which it stays under 1 just above the plasmon, is looked for only where the plasmon lies under 5 eV.", "Between 0.5 and 5 eV, a small sphere of it in water absorbs with its most prominent peak at 2.59 eV, where its cross-section for each volume is 36 μm² per μm³ and ε is −0.96 + 5.1i for the polarisation that absorbs most. By 5 eV that cross-section has risen further, to 43. The sphere's plasmon needs ε₁ near −3.5 and a small ε₂.", "From 0.94 eV to 1.32 eV, ε₁ is negative for one polarisation and positive for another, and that is the widest of several such stretches. But to count as hyperbolic it has to be larger in size than ε₂ in both, and no such range is 0.05 eV wide. Within that stretch it comes nearest at 1.04 eV, where ε is −5.4 + 14i across c and 4.1 + 6.3i along c."]}, "run_times": {"this_property": ["r²SCAN single point with independent-particle optics (6 atoms, 384 k-points, 192-point k-mesh for the optics, 130 bands, k·p interpolation between the k-points): 69 s on 4 vCPUs (AMD EPYC)."]}}